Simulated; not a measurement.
{"formula": "Ni2IrZn8", "space_group": "Cmmm", "property": "Mössbauer parameters", "of": {"nucleus": "193Ir"}, "method": {"name": "r²SCAN", "program": "dft", "known_error": "These runs use's own PAW data, which differ from the ground state's."}, "notes": ["Spin–orbit coupling is left out, which can move the gradients at and beside Ir. In our tests it moved some heavy elements' by next to nothing, and Bi's in Bi₂Se₃ by over half.", "Where the asymmetry is near 1, the signs and Vzz's axis say little."], "values": {"sites": {"Ir": {"isomer_shift_mm_per_s": -0.11, "quadrupole_splitting_mm_per_s": 2.79, "Vzz_1e21_V_per_m2": 16.3, "asymmetry": 0.85, "Vzz_axis": "along c"}}}, "structure": {"cell": {"a": 7.619, "b": 9.808, "c": 4.021}, "sites": [["Ni", "4i", 0, 0.1212, 0], ["Ir", "2c", 0.5, 0, 0.5], ["Zn", "4h", 0.1633, 0, 0.5], ["Zn", "4j", 0, 0.2447, 0.5], ["Zn", "8p", 0.1706, 0.3656, 0]], "relaxed_in": "r²SCAN", "starting_structure": "a calculated one from the Alexandria database"}, "ground_state": {"method": "r²SCAN", "program": "dft", "energy_above_hull_meV_per_atom": 70, "magnetic_order": "none"}, "notes_on_the_results": {"notes": ["The parameters are for atoms at rest. Velocities are for the γ ray of 73 keV. The splitting has the sign of eQVzz, for the ground level's tabulated quadrupole moment Q of +751 mb (Stone, IAEA, INDC(NDS)-0833, 2021).", "By Löwdin's projections in the DFT code, Ir's d orbitals hold 8.68 electrons, and dxy + dx²−y² − (dxz + dyz)/2 − dz² is +0.02, with z along the axis of Vzz. These counts move charge from anions to cations, so they compare only between sites with like neighbours, and to about 0.03 electron. A positive imbalance makes Vzz more positive, but uneven p orbitals, which aren't counted, often outweigh it.", "The isomer shift is against Ir metal, from the density at the nucleus by a straight line that is fitted to the measured shifts of 7 sites. So few sites make the known error itself unsure, and five of them are complex ions, which we calculated in salts of our own choice."]}, "run_times": {"this_property": ["r²SCAN single point with electric field gradients (11 atoms, 1,300 k-points): 93 s on 4 vCPUs (Intel Xeon).", "r²SCAN single point with electric field gradients on a coarser k-mesh as a check (11 atoms, 588 k-points): 74 s on 4 vCPUs (Intel Xeon).", "r²SCAN single point (11 atoms, 588 k-points): 62 s on 4 vCPUs (Intel Xeon).", "Together these used 15 vCPU-minutes."]}}